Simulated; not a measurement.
{"formula": "PbS", "space_group": "Fm-3m", "property": "a first look at the phonon spectrum and its stability", "method": {"name": "harmonic phonons in a learned potential, starting from the crystal as relaxed in r²SCAN+rVV10", "program": "the learned potential PET-OMat", "settings": {"potential": "PET-OMat"}, "run_in": "PET-OMat", "by_quantity": ["standard entropy: PET-OMat, harmonic, on a structure that the potential relaxed and DFT didn't, at 298 K", "heat capacity: PET-OMat, harmonic, at constant volume, on a structure that the potential relaxed and DFT didn't, at 298 K", "highest phonon at Γ without LO–TO splitting: PET-OMat, harmonic, on a structure that the potential relaxed and DFT didn't"], "in_general": "The potential, and not DFT, relaxes the crystal. Force constants come from moving each atom in a supercell. A potential has no electric fields or spins, so the LO–TO splitting is missing. In PET-MAD, 14 of 217 non-magnetic crystals known at room temperature have imaginary modes, and nine in ten of the stable ones' entropies lie within 8% of measured ones (CRC Handbook; Robie and Hemingway, 1995). The potential gives the forces, and no DFT is run. Our own scripts relax the crystal, and find the force constants and frequencies at the calculated wavevectors. phonopy interpolates, and the scripts sum over its modes."}, "notes": ["Dispersion: every mode's frequency in cm⁻¹ along three lines from Γ, in the reciprocal axes of the conventional cell, up to the wave that doubles the primitive cell. A point with * is interpolated."], "values": {"has_no_imaginary_phonon_by_a_learned_potential": true, "lowest_optical_phonon_at_Γ_(negative_if_imaginary)_by_a_learned_potential_in_cm⁻¹": 43, "highest_phonon_at_Γ_without_the_LO_shift_by_a_learned_potential_in_cm⁻¹": 43, "lowest_phonon_among_the_waves_that_double_the_cell_(negative_if_imaginary)_by_a_learned_potential_in_cm⁻¹": 37, "most_imaginary_phonon_(negative_or_0_if_there_is_none)_by_a_learned_potential_in_cm⁻¹": 0, "top_of_the_phonon_spectrum_by_a_learned_potential_in_cm⁻¹": 234, "mean_phonon_frequency_by_a_learned_potential_in_cm⁻¹": 104, "ratio_of_the_lowest_phonon_gap's_upper_edge_to_its_lower_(1_if_there_is_no_gap)_by_a_learned_potential": 1, "zero-point_energy_by_a_learned_potential_in_meV_per_atom": 19.4, "vibrational_entropy_at_298_K_by_a_learned_potential_in_J/(K·mol_of_atoms)": 47.1, "harmonic_heat_capacity_at_298_K_by_a_learned_potential_in_J/(K·mol_of_atoms)": 24.3}, "structure": {"cell": {"a": 5.941}, "sites": [["Pb", "4a", 0, 0, 0], ["S", "4b", 0.5, 0.5, 0.5]], "relaxed_in": "r²SCAN+rVV10", "starting_structure": "a measured one from the Crystallography Open Database"}, "notes_on_the_results": {"notes": ["Harmonic phonons in the learned potential PET-OMat, which learned PBE, from moving each atom in a supercell at least 20 Å across. The potential itself relaxed the crystal, to 27.03 Å³ per atom, and every value here is for that structure, which DFT didn't relax. The potential has no electric fields, so a polar insulator's LO–TO splitting is missing, and the top of its spectrum may be too low.", "Stability: no mode is imaginary at the wavevectors that were calculated, and the interpolation finds none between them, though it can miss a weak instability to a uniform strain.", "At Γ the optical modes are at 43 (×3) cm⁻¹. The whole spectrum's top is 234 cm⁻¹.", "On the zone's boundary, where a wave doubles the cell, the lowest mode at each point is 37 cm⁻¹ at X and 47 cm⁻¹ at L. The softest has 100% of its kinetic energy on Pb, and moves the atoms mostly across the wavevector. Pb moves furthest.", "The spectrum has no gap wider than 6 cm⁻¹.", "The mean frequency is 104 cm⁻¹. By element it is 55 for Pb and 153 for S. At 298 K the root-mean-square displacement along one axis is 0.130 Å for Pb and 0.120 Å for S.", "The zero-point energy is 19.4 meV per atom, and the vibrational free energy, with it, is −66 meV per atom at 298 K, −243 at 600 K and −538 at 1000 K. At 298 K the entropy is 47.1 and the heat capacity at constant volume 24.3 J/(K·mol of atoms), which is 97% of 3R. These leave out anharmonicity, thermal expansion and any part of the electrons or spins.", "Along (ζ, 0, 0), ζ = 0: 0 (×3), 43 (×3); ζ = 1/4*: 22 (×2), 47, 64 (×2), 190; ζ = 1/2: 31 (×2), 74 (×2), 74, 205; ζ = 3/4*: 36 (×2), 67, 81 (×2), 163; ζ = 1: 37 (×2), 47, 82 (×2), 108.", "Along (ζ, ζ, 0), ζ = 0: as above; ζ = 1/4: 25, 31, 60, 66, 143, 220; ζ = 1/2: 43, 45, 89, 93, 175, 215; ζ = 3/4: 43, 49, 69, 105, 148, 178; ζ = 1: 37 (×2), 47, 82 (×2), 108.", "Along (ζ, ζ, ζ), ζ = 0: as above; ζ = 1/8*: 22 (×2), 37, 94 (×2), 161; ζ = 1/4*: 35 (×2), 67, 147 (×2), 228; ζ = 3/8*: 43 (×2), 95, 172 (×2), 229; ζ = 1/2: 47 (×2), 104, 178 (×2), 226."]}, "run_times": {"this_calculation": ["The learned potential PET-OMat, relaxation, and finite-displacement phonons in a supercell (256 atoms, 12 displacements): 18 s on 4 vCPUs (AMD EPYC).", "phonopy, phonon spectrum and thermal properties from given force constants (2 atoms): 2 s on 4 vCPUs (AMD EPYC).", "phonopy, phonon dispersion from given force constants (2 atoms): 2 s on 4 vCPUs (AMD EPYC).", "Together these used 88 vCPU-seconds."]}}